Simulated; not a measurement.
{"formula": "Nb3V3Ir2", "space_group": "Pmm2", "property": "orbital make-up of the electronic states", "method": {"name": "r²SCAN, with Löwdin's projections of the states", "program": "our DFT code", "known_error": "In our tests on 61 crystals, our DFT code and VASP agreed within 0.05 eV on a centre and 1 point on a share nine times in ten, but another choice of orbitals often changes a share by 10 to 60% of itself, and typically moves a centre by 0.1 eV, or by 0.3 for an early metal's d and 0.7 for a metal's p."}, "notes": ["Our DFT code projects the states on free atoms' orbitals, made orthogonal by Löwdin's method, and our own script averages over energy, so counts and shares are approximate.", "A shell's centre is the mean energy of the middle 80% of its filled states, over all its element's atoms, and its marks are the means around their 10% and 90% points. Its count includes its share of the bonds, so a formally empty shell has one too.", "Energies are from the Fermi level, and states are counted down to −12 eV, or −17 for Nb 4d and V 3d. A shell may have gaps between its marks, so its centre is a mean and needn't be a level. Weight in a distant band can pull a mark far out, and the centre too.", "Densities of states are of both spins, and are converged to about 5%, except beside narrow peaks and in dips. Those at the Fermi level are averaged over about 0.1 eV, so beside a steep edge they take in its tail.", "The rest of the states lies in shells that aren't named, such as most elements' outer s, or in no orbital, as between the atoms. Most metals' empty p shells aren't projected on, so their neighbours' counts and shares take in part of that weight.", "These states are calculated without spin–orbit coupling, which would split Ir 5d."], "structure": {"cell": {"a": 4.948, "b": 5.013, "c": 4.953}, "sites": [["Nb", "1a", 0, 0, 0], ["Nb", "2h", 0.5, 0.2514, 0.2605], ["V", "1a", 0, 0, 0.5054], ["V", "2f", 0.2481, 0.5, 0.7543], ["Ir", "1b", 0, 0.5, 0.2609], ["Ir", "1c", 0.5, 0, 0.7539]], "relaxed_in": "r²SCAN", "starting_structure": "a calculated one from the Open Quantum Materials Database"}, "values": {"filled_shells": {"Nb 4d": {"electrons_per_atom": 4.3, "centre_eV": -2.64, "lower_mark_eV": -5.0, "upper_mark_eV": -0.8}, "V 3d": {"electrons_per_atom": 3.9, "centre_eV": -1.78, "lower_mark_eV": -4.3, "upper_mark_eV": -0.5}, "Ir 5d": {"electrons_per_atom": 7.8, "centre_eV": -3.77, "lower_mark_eV": -4.9, "upper_mark_eV": -1.9}}, "states_at_the_fermi_level_per_eV_per_atom": 0.57, "mean_states_per_eV_per_atom_in_ranges_from_the_fermi_level": {"−1.5 to 0 eV": 1.0, "−0.3 to 0 eV": 0.49, "0 to 0.3 eV": 0.97, "0 to 1.5 eV": 1.04}, "shares_at_the_fermi_level_percent": {"V 3d": 50, "Nb 4d": 29, "Ir 5d": 12, "the rest": 9}, "states_at_the_fermi_level_per_eV_per_atom_of_its_element": {"Nb 4d": 0.44, "V 3d": 0.75, "Ir 5d": 0.27}}, "ground_state": {"method": "r²SCAN", "program": "our DFT code", "energy_above_hull_meV_per_atom": 76, "magnetic_order": "none"}, "notes_on_the_results": {"notes": ["Within 1.5 eV of the Fermi level the density of states, per eV and atom and averaged over about 0.1 eV, is highest (1.54) at −1.45 eV. It stays above half of that from −2.08 to −0.68 eV, which reaches beyond those 1.5 eV. Within 1.5 eV of the Fermi level it is lowest (0.47) at −0.15 eV.", "The remaining notes are on the crystal's structure and ground state.", "Another structure of this formula, one from the Materials Project in space group R32, lies 27 meV per atom below the crystal."]}, "run_times": {"this_property": ["Our DFT code, r²SCAN single point with density of states (8 atoms, 7×7×7 k-mesh, 13×13×13 k-mesh for the density of states): 42 s on 16 vCPUs (Intel Xeon)."]}}